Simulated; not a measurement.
{"formula": "Na4Ac3NpS8", "space_group": "R-3m", "property": "orbital make-up of the electronic states", "method": {"name": "r²SCAN+rVV10, with Löwdin's projections of the states", "program": "our DFT code", "known_error": "In our tests on 61 crystals, our DFT code and VASP agreed within 0.05 eV on a centre and 1 point on a share nine times in ten, but another choice of orbitals often changes a share by 10 to 60% of itself, and typically moves a centre by 0.1 eV, or by 0.3 for an early metal's d and 0.7 for a metal's p."}, "notes": ["Our DFT code projects the states on free atoms' orbitals, made orthogonal by Löwdin's method, and our own script averages over energy, so counts and shares are approximate.", "A shell's centre is the mean energy of the middle 80% of its filled states, over all its element's atoms, and its marks are the means around their 10% and 90% points. Its count includes its share of the bonds, so a formally empty shell has one too.", "In reality the 5f states of Np are much changed by spin–orbit coupling and by correlation, which are left out, so their figures are only a rough guide.", "The shares of the highest filled and the lowest empty state are means over any states that are degenerate with them. Those within 0.3 eV can differ, since a flatter band nearby can outweigh that state.", "The rest of the states lies in shells that aren't named, such as most elements' outer s, or in no orbital, as between the atoms. Most metals' empty p shells aren't projected on, so their neighbours' counts and shares take in part of that weight.", "The d shells of Ac and Np are wide enough to take in part of the neighbours' states, so their weight in the filled states can be too high.", "The f shell of Ac is empty in the free atom, so its count is mixed in from other states, and its weight in the filled states depends much on the projection.", "The remaining notes are on the crystal's structure and ground state.", "A partly filled 5f shell has several states in r²SCAN, and a calculation can end in one that is up to 0.1 eV per atom above the lowest, with another gap and another ranking of the magnetic orders.", "The ground state's moments on neptunium are the spins alone, without the orbital moments that spin–orbit coupling brings. The real moments on neptunium, and their order, may be quite different, or they may vanish.", "r²SCAN puts the filled 5f levels of neptunium too high and the empty ones too low, so the real gap may be much wider than r²SCAN's.", "With spin–orbit coupling a gap in r²SCAN+rVV10 is usually too narrow, so it needn't be nearer the real one than the gap without.", "r²SCAN+rVV10 can choose the wrong magnetic order, or give one to a crystal that really has none."], "caution": "The crystal's structure or ground state is in some doubt; see the notes after the results.", "values": {"filled_shells": {"Ac 6d": {"electrons_per_atom": 1.8, "centre_eV": null, "lower_mark_eV": null, "upper_mark_eV": -2.2}, "Ac 5f": {"electrons_per_atom": 0.5, "centre_eV": -2.99, "lower_mark_eV": -9.7, "upper_mark_eV": -1.8}, "Np 6d": {"electrons_per_atom": 1.9, "centre_eV": null, "lower_mark_eV": null, "upper_mark_eV": -2.3}, "Np 5f": {"electrons_per_atom": 4.2, "centre_eV": -0.31, "lower_mark_eV": -1.9, "upper_mark_eV": -0.1}, "S 3p": {"electrons_per_atom": 4.8, "centre_eV": -2.64, "lower_mark_eV": -3.7, "upper_mark_eV": -1.8}}, "shares_within_0.3_eV_of_the_valence_band_top_percent": {"Np 5f": 89, "S 3p": 7, "Ac 6d": 2, "Ac 5f": 1, "the rest": 1}, "shares_within_0.3_eV_of_the_conduction_band_bottom_percent": {"Ac 6d": 54, "Np 6d": 23, "S 3p": 10, "Np 5f": 2, "Ac 5f": 1, "the rest": 9}, "shares_of_the_highest_filled_state_percent": {"Np 5f": 80, "S 3p": 16, "Ac 5f": 2, "the rest": 1}, "shares_of_the_lowest_empty_state_percent": {"Ac 6d": 55, "Np 6d": 27, "S 3p": 10, "the rest": 9}, "other_spins_edge_below_the_valence_band_top_eV": 1.62, "other_spins_edge_above_the_conduction_band_bottom_eV": 0.17, "top_and_bottom_have_opposite_spins": false}, "structure": {"cell": {"a": 8.569, "c": 19.736}, "sites": [["Na", "3a", 0, 0, 0], ["Na", "9e", 0.5, 0, 0], ["Ac", "9d", 0.5, 0, 0.5], ["Np", "3b", 0, 0, 0.5], ["S", "6c", 0, 0, 0.2494], ["S", "18h", 0.1607, 0.8393, 0.5802]], "relaxed_in": "r²SCAN+rVV10", "starting_structure": "a calculated one from the Alexandria database"}, "ground_state": {"method": "r²SCAN+rVV10", "program": "our DFT code", "energy_above_hull_meV_per_atom": 14, "magnetic_order": "ferromagnetic", "kind_of_order_is_decided_in_this_method": false}, "notes_on_the_results": {"notes": ["Part of Ac 6d lies far down, among the s bands, which pull its lower mark down to −12.5 eV, and can pull its centre too, which comes out at −4.48 eV, so neither is given as a value.", "Part of Np 6d lies far down, among the s bands, which pull its lower mark down to −12.5 eV, and can pull its centre too, which comes out at −4.44 eV, so neither is given as a value.", "Energies are from the valence-band top, and states are counted down to −12 eV, or −17 for Ac 6d, Np 6d and S 3p. A shell may have gaps between its marks, so its centre is a mean and needn't be a level. Weight in a distant band can pull a mark far out, and the centre too.", "The remaining notes are on the crystal's structure and ground state.", "The magnetic order is undecided, since the lowest states are too close to rank with confidence.", "The gap depends on the order: in r²SCAN+rVV10 and on the same k-points, another state, with opposed spins and no net moment, has a gap that is 0.07 eV wider."]}, "run_times": {"this_property": ["Our DFT code, r²SCAN+rVV10 single point with density of states (16 atoms, 4×4×4 k-mesh, 8×8×8 k-mesh for the density of states, spin-polarised): 1.7 min on 16 vCPUs (Intel Xeon)."]}}